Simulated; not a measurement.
{"formula": "Mg2NbGa4", "space_group": "I4/mmm", "property": "electric field gradients and quadrupole couplings", "method": {"name": "r²SCAN", "program": "dft", "known_error": "In our tests on 74 crystals, 83 quadrupole couplings of various elements lay typically 10% from the measured ones, and within 25% four times in five, though small ones can be far off."}, "notes": ["The gradients are for atoms at rest. Vzz is the tensor's principal value of largest size. A coupling is the size of eQVzz/h, for the isotope's tabulated quadrupole moment Q (Stone, IAEA, INDC(NDS)-0833, 2021)."], "caution": "Some of these results are doubtful; see the notes after them.", "values": {"sites": {"Mg": {"Vzz_1e21_V_per_m2": -1.82, "asymmetry": 0.57, "isotope": "25Mg", "quadrupole_coupling_size_MHz": 8.76, "highest_NQR_line_MHz": 2.49}, "Nb": {"Vzz_1e21_V_per_m2": 1.57, "asymmetry": 0.0, "isotope": "93Nb", "quadrupole_coupling_size_MHz": 12.2, "highest_NQR_line_MHz": 2.03}, "Ga": {"Vzz_1e21_V_per_m2": -9.63, "asymmetry": 0.52, "Vzz_axis": "towards a neighbouring Nb", "isotope": "69Ga", "quadrupole_coupling_size_MHz": 39.8, "highest_NQR_line_MHz": 20.8}}}, "structure": {"cell": {"a": 5.734, "c": 7.819}, "sites": [["Mg", "4c", 0, 0.5, 0], ["Nb", "2a", 0, 0, 0], ["Ga", "8f", 0.25, 0.25, 0.25]], "relaxed_in": "r²SCAN", "starting_structure": "a calculated one from the Alexandria database"}, "ground_state": {"method": "r²SCAN", "program": "dft", "energy_above_hull_meV_per_atom": 97, "magnetic_order": "none"}, "notes_on_the_results": {"notes": ["By Löwdin's projections, Ga's p orbital along the axis of Vzz holds 0.95 electrons, and the two across it 0.74 each on average. These counts move charge from anions to cations, so they compare only between sites with like neighbours, and to about 0.03 electron. In our tests such counts followed large changes of a gradient, but not always those of about 10%.", "At Mg and Nb, a coarser mesh of k-points may change the gradient by up to a quarter, or by 0.04 × 10²¹ V/m² where it is small."]}, "run_times": {"this_property": ["r²SCAN single point with electric field gradients (7 atoms, 15×15×15 k-mesh): 17 s on 16 vCPUs (Intel Xeon).", "r²SCAN single point with electric field gradients (7 atoms, 1,536 k-points): 19 s on 4 vCPUs (Intel Xeon).", "r²SCAN single point (7 atoms, 9×9×9 k-mesh): 19 s on 4 vCPUs (Intel Xeon).", "Together these used 7.1 vCPU-minutes."]}}